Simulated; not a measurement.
{"material": "amorphous Si₅₈Ba₂₆Zr₁₆ oxide", "nominal_atomic_percent": {"Ba": 9.49, "O": 63.5, "Si": 21.17, "Zr": 5.84}, "how_its_cells_were_made": "The learned potential PET-MAD-S 1.6 cooled 6 melts of about 99 atoms (starting temperature 3800 to 4400 K) at 83 to 96 K/ps, with its pressure corrected to DFT's, to 45% of their starting temperature, and then to 300 K in a few ps. VASP, in r²SCAN+rVV10 without spin, then relaxed each glass's atoms and volume at 0 K. Springs kept the hot anions from pairing. So fast a quench leaves more disorder than a real glass has, and the composition may really crystallise or unmix.", "cell": "Number 2 of 6. One cell's values scatter about the glass's.", "atoms_in_the_cell": {"Ba": 10, "O": 64, "Si": 21, "Zr": 6}, "structure": {"method": "A learned potential's quench, last relaxed in r²SCAN+rVV10 by our DFT code.", "cubic_cell_side_angstrom": 11.607, "positions_angstrom": {"Ba": [[10.06, 2.23, 9.89], [11.09, 9.3, 1.5], [3.15, 2.31, 11.32], [2.96, 8.86, 10.76], [4.84, 11.04, 7.76], [8.86, 7.85, 4.2], [3.36, 11.07, 3.22], [0.73, 5.2, 2.53], [8.02, 0.69, 1.84], [6.46, 4.07, 5.13]], "O": [[7.79, 11.5, 8.21], [8.33, 0.67, 10.86], [3.99, 3.04, 4.45], [5.28, 5.51, 0.86], [6.04, 1.01, 9.82], [1.54, 10.95, 1.24], [6.05, 2.99, 0.08], [9.27, 10.45, 3.39], [3.9, 1.61, 2.12], [11.44, 7.84, 3.64], [1.77, 1.78, 4.59], [9.48, 9.29, 11.03], [2.51, 3.97, 9.11], [3.92, 0.63, 5.66], [10.28, 10.04, 5.75], [1.53, 6.46, 5.07], [10.81, 5.77, 5.97], [7.22, 8.82, 1.33], [0.73, 7.39, 7.39], [4.89, 3.1, 9.31], [5.59, 7.81, 11.03], [2.88, 4.01, 2.1], [3.44, 6.21, 7.25], [4.37, 8.83, 1.66], [10.04, 8.85, 8.57], [11.59, 0.03, 3.95], [6.79, 10.12, 10.12], [6.11, 5.33, 10.1], [9.48, 4.47, 11.26], [6.04, 5.26, 7.54], [6.26, 6.72, 5.14], [7.68, 4.55, 1.57], [5.97, 8.8, 3.67], [0.84, 1.76, 2.08], [9.61, 4.86, 8.3], [8.23, 2.63, 3.89], [8.2, 6.51, 11.53], [5.82, 10.96, 2.14], [5.52, 3.63, 2.6], [4.12, 8.21, 5.49], [2.93, 2.82, 6.81], [0.8, 10.28, 7.71], [2.9, 11.38, 9.5], [10.39, 11.25, 9.17], [0.44, 9.74, 10.38], [7.61, 3.23, 9.5], [3.78, 6.17, 10.24], [2.37, 8.43, 3.31], [9.48, 3.41, 6.11], [0.79, 1.18, 11.03], [0.86, 2.01, 8.27], [1.37, 9.1, 5.51], [7.89, 8.85, 6.62], [2.87, 8.8, 7.7], [2.43, 7.04, 1.14], [10.95, 2.65, 4.04], [9.91, 5.99, 1.97], [8.35, 5.82, 6.16], [10.57, 0.2, 1.07], [4.32, 6.77, 3.27], [1.03, 4.56, 7.08], [7.81, 7.17, 9.09], [5.31, 8.09, 7.8], [9.54, 0.84, 5.32]], "Si": [[3.37, 7.64, 2.25], [8.93, 5.39, 0.89], [3.95, 3.06, 2.78], [6.23, 2.63, 10.05], [0.74, 6.03, 6.47], [9.59, 4.95, 6.68], [6.15, 4.19, 1.22], [1.77, 3.31, 7.86], [5.92, 9.39, 2.11], [9.49, 2.41, 4.81], [3.93, 7.71, 7.05], [5.16, 7.59, 4.4], [0.48, 1.55, 3.65], [10.15, 11.11, 4.55], [7.37, 0.0, 9.8], [1.23, 7.96, 4.38], [0.5, 0.55, 0.93], [3.16, 2.01, 5.43], [10.51, 9.75, 9.85], [1.32, 8.91, 7.12], [5.19, 6.28, 11.04]], "Zr": [[1.04, 0.06, 9.18], [4.36, 4.98, 8.68], [7.56, 8.44, 10.93], [7.0, 7.07, 7.22], [9.15, 10.16, 7.4], [8.19, 5.24, 9.74]]}}, "density": {"method": "The volume that VASP's r²SCAN+rVV10 gave after the learned potential's quench.", "known_error": "It was 4% from the measured density (root mean square) in 45 oxide glasses and dense films.", "g_per_cm3": 3.75}, "thermal_conductivity": {"method": "Calculated by the harmonic theory of Allen and Feldman, in r²SCAN+rVV10 without spin, by our plane-wave PAW DFT code. That relaxed the cell's atoms again at its volume, to 0.003 eV/Å, and found its force constants by perturbation theory, at 500 eV and Γ. They were interpolated to 4×4×4 wavevectors, with the long-ranged forces of the Born charges. A mode's diffusivity sums its couplings to the others by the heat flux, and we gave that sum's delta function a Gaussian's standard deviation of 1.2 meV, which is four spacings of the lower half of the modes. The modes have Bose–Einstein statistics, and the structure is frozen at every temperature. Anharmonicity, the long free paths of sound waves, any electrons' heat and a film's interfaces are left out.", "known_error": "It usually reads low, and it failed its check on films. For about 55 bulk oxide glasses at room temperature, it gave a median 0.8 of the measured value, and 0.65 to 1.1 for eight in ten. About a quarter of those were measured as diffusivities, which we multiplied by our own heat capacities. For 19 oxide and nitride films the median was 0.8 too, but that range was 0.5 to 1.6, and it predicted the changes between one laboratory's films no better than assuming none. In–Zn and In–Ga–Zn oxides read 0.45 to 0.75, and no oxide of Hf or Zr could be checked. Other temperatures are nearly unchecked, and the cold values can be much lower still, as Si₃N₄'s was at 100 K.", "at_300_k_w_per_m_k": 0.527, "along_x_y_and_z_at_300_k_w_per_m_k": [0.505, 0.531, 0.547], "by_temperature_w_per_m_k": {"100 K": 0.31, "150 K": 0.395, "200 K": 0.453, "250 K": 0.495, "300 K": 0.527, "400 K": 0.573, "500 K": 0.601, "600 K": 0.62}}, "dielectric_response": {"method": "Perturbation theory in r²SCAN+rVV10 by our DFT code, on a shifted 2×2×2 mesh, with the ions' part from the harmonic modes at Γ. One soft mode can dominate that part in a cell.", "known_error": "These weren't themselves checked against measurements. In 356 oxide cells both constants were a median 2% above those of a method in VASP, whose static constant erred by about 25% against measured oxides. That one was 1.6 to 1.8 times too high for five of nine films with much La or Zr, and only 0.4 to 0.6 of the four highest measured constants, those of Nb₂O₅, SrTa₂O₆, LaLuO₃ and a bismuth borate.", "electronic_dielectric_constant": 2.8, "static_dielectric_constant": 10.9, "mean_born_charges_e": {"Ba": 2.67, "O": -1.88, "Si": 3.17, "Zr": 4.49}}, "run_times": ["r²SCAN+rVV10 relaxation, perturbation theory with a field and Allen–Feldman sums in our DFT code (101 atoms): 483 s on 16 vCPUs (AMD EPYC)."]}